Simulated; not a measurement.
{"formula": "TaGaAl2", "space_group": "I4/mmm", "property": "optical response and colour of a metal", "method": {"name": "r²SCAN", "program": "dft", "known_error": "In our tests on 21 metals, its reflectance near 633 nm missed the measured one by 4 percentage points in the median, but by 19 to 28 in copper, TiN and AuAl₂, and in an earlier test by 38 in VN."}, "notes": ["The spectrum is that of independent particles, without local fields or spin–orbit coupling. The free electrons' damping isn't calculated, but taken as 0.1 eV. The transitions between bands are smeared by 0.1 eV, and their lifetimes, which would smooth peaks and dips, are left out.", "A reflectance is a flat surface's at normal incidence, and the colour is that of its mirror reflection in daylight. They and ε are means over polarisations. The film is free-standing and has that mean ε, and the sunlight is AM1.5G. The sphere is far smaller than the wavelength, and a value for a range is a mean over photon energy.", "The lowest plasmon is taken as the first energy at which ε₁ rises through zero with an ε₂ under 2, or under 5 if that zero is sharp. The strongest peak of energy loss can lie far higher. Over 8 eV ε₁ often grazes zero, so the plasmon can be many eV wide, and another zero could have counted. Its energy hasn't been tested against measurement."], "structure": {"cell": {"a": 3.815, "c": 8.59}, "sites": [["Ta", "2a", 0, 0, 0], ["Ga", "2b", 0, 0, 0.5], ["Al", "4d", 0, 0.5, 0.25]], "relaxed_in": "r²SCAN", "starting_structure": "a calculated one from the Open Quantum Materials Database"}, "values": {"unscreened_plasma_energy_of_free_electrons_eV": 2.28, "least_unscreened_plasma_energy_over_polarisations_eV": 2.02, "polarisation_of_plasmon_and_onset": "across c", "lowest_plasmon_eV": 18.07, "interband_onset_eV": null, "reflectance_percent": {"450 nm": 54, "550 nm": 56, "633 nm": 54, "650 nm": 54}, "permittivity_at_633_nm": {"ε1": 31, "ε2": 26}, "interband_ε2": {"0.5 eV": 5.4, "0.75 eV": 9.5, "1 eV": 12, "1.25 eV": 12, "1.5 eV": 11, "2 eV": 27, "3 eV": 35, "5 eV": 16}, "colour_CIELAB": {"L*": 79, "a*": -1, "b*": 1, "C*": 2}, "sunlight_absorbed_by_an_opaque_piece_percent": 49, "daylight_through_a_10_nm_film_percent": 13, "width_of_hyperbolic_range_eV": 0.0, "absorption_of_a_small_sphere_in_water_um2_per_um3": {"400 to 700 nm": 5.3, "700 to 1350 nm": 2.0}, "mean_interband_ε2_from_800_to_2500_nm": 11}, "ground_state": {"method": "r²SCAN", "program": "dft", "energy_above_hull_meV_per_atom": 0, "magnetic_order": "none"}, "notes_on_the_results": {"notes": ["The free electrons' plasma energy is 2.28 eV (2.4 across c and 2.0 along c). The plasmon is given for light polarised across c, where the crystal conducts best. That polarisation's ε₁ first rises through zero at 0.41 eV, but with an ε₂ of 13 that is too damped to count as a plasmon. The lowest zero that is sharp, or has little loss, is the plasmon at 18.07 eV.", "Up to 8 eV, the mean ε₂ of the transitions between bands has local peaks of 34 at 2.2 eV and 36 at 3.1 eV. For light polarised across c, the ε₂ of the transitions between bands is already over 1 at 0.3 eV, the lowest energy that is looked at, so no onset is given. A clear window, in which it stays under 1 just above the plasmon, is looked for only where the plasmon lies under 5 eV.", "At 633 nm, by axis, ε is 24 + 17i across c and 45 + 45i along c. Depending on the polarisation, it reflects 49% across c and 63% along c, a contrast of 13 points by the unrounded values.", "The absorption of a small sphere of it in water has no strong, clear peak between 0.5 and 5 eV, but rises to 34 μm² per μm³ by 5 eV. The sphere's plasmon needs ε₁ near −3.5 and a small ε₂.", "From 3.02 eV to 3.62 eV, ε₁ is negative for one polarisation and positive for another, and that is the widest of several such stretches. But to count as hyperbolic it has to be larger in size than ε₂ in both, and no such range is 0.05 eV wide. Within that stretch it comes nearest at 3.28 eV, where ε is 5.1 + 33i across c and −3.7 + 25i along c."]}, "run_times": {"this_property": ["r²SCAN single point with independent-particle optics (4 atoms, 972 k-points, 25 empty bands): 8.3 min on 4 vCPUs (AMD EPYC)."]}}